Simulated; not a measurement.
{"formula": "C11H20Cl2GeN2", "space_group": "Cc", "property": "Bader charges", "method": {"name": "r²SCAN+rVV10, with Bader's analysis of the density", "program": "our DFT code", "known_error": "In our tests on over 100 crystals, our DFT code's and VASP's mean charges of an element differed by 0.01 e in the median, and by about 0.3 e at most, in perchlorates, where our DFT code's match a calculation with all the electrons."}, "notes": ["Sites are numbered by element in the order of the structure's list, and are given only where an element's atoms differ by 0.05 e or more.", "A Bader charge is not an oxidation state: in a salt it's usually smaller, and in an alloy it also counts how the atoms share the space.", "Our own script averages the atoms' charges, and gives any maximum of the density on a bond between two like atoms of a non-metal or metalloid to those atoms.", "The remaining notes are on the crystal's structure and ground state.", "In a crystal of molecules, the gap in r²SCAN+rVV10 was typically 35 to 45% narrower than by G₀W₀ in our tests."], "values": {"mean_charges_e": {"N": -1.3, "H": 0.04, "Ge": 1.03, "C": 0.19, "Cl": -0.64}, "charges_of_unlike_sites_e": {"H1": 0.06, "H2": 0.01, "H3": 0.03, "H4": 0.06, "H5": 0.05, "H6": 0.03, "H7": 0.05, "H8": 0.05, "H9": 0.0, "H10": 0.03, "H11": 0.01, "H12": 0.02, "H13": 0.06, "H14": 0.02, "H15": 0.03, "H16": 0.02, "H17": 0.07, "H18": 0.05, "H19": 0.03, "H20": 0.07, "C1": 0.4, "C2": 0.73, "C3": 0.4, "C4": -0.01, "C5": -0.04, "C6": 0.36, "C7": -0.03, "C8": -0.01, "C9": 0.35, "C10": -0.03, "C11": 0.0}, "mean_basin_volumes_Å3": {"N": 10.6, "H": 6.5, "Ge": 23.3, "C": 9.2, "Cl": 33.0}}, "structure": {"cell": {"a": 13.919, "b": 9.238, "c": 11.288, "beta": 106.16}, "sites": [["N", "4a", 0.0001, 0.0071, 0.0018], ["N", "4a", 0.1411, 0.0328, 0.1411], ["H", "4a", 0.1303, 0.3963, 0.0916], ["H", "4a", 0.1621, 0.1149, 0.8579], ["H", "4a", 0.169, 0.0743, 0.3877], ["H", "4a", 0.1686, 0.3252, 0.2424], ["H", "4a", 0.2427, 0.2978, 0.1393], ["H", "4a", 0.2567, 0.4188, 0.863], ["H", "4a", 0.2776, 0.0361, 0.9362], ["H", "4a", 0.2747, 0.1087, 0.2482], ["H", "4a", 0.2687, 0.2183, 0.7222], ["H", "4a", 0.3065, 0.0994, 0.6195], ["H", "4a", 0.2986, 0.403, 0.3991], ["H", "4a", 0.3127, 0.4673, 0.018], ["H", "4a", 0.3733, 0.1042, 0.7772], ["H", "4a", 0.365, 0.4048, 0.7136], ["H", "4a", 0.389, 0.2138, 0.4866], ["H", "4a", 0.4258, 0.4278, 0.2523], ["H", "4a", 0.4256, 0.3226, 0.9302], ["H", "4a", 0.4214, 0.2492, 0.3487], ["H", "4a", 0.4964, 0.4095, 0.7715], ["H", "4a", 0.4923, 0.1266, 0.4566], ["Ge", "4a", 0.0868, 0.2875, 0.6277], ["C", "4a", 0.0195, 0.1547, 0.0123], ["C", "4a", 0.0739, 0.0677, 0.5818], ["C", "4a", 0.1092, 0.1704, 0.0998], ["C", "4a", 0.166, 0.304, 0.1464], ["C", "4a", 0.2085, 0.0182, 0.8632], ["C", "4a", 0.2335, -0.0074, 0.742], ["C", "4a", 0.2988, 0.1113, 0.7124], ["C", "4a", 0.3157, 0.4841, 0.9235], ["C", "4a", 0.4164, 0.4373, 0.9088], ["C", "4a", 0.4272, 0.4588, 0.7793], ["C", "4a", 0.4516, 0.2287, 0.447], ["Cl", "4a", 0.0819, 0.3577, 0.4295], ["Cl", "4a", 0.4194, 0.1734, 0.1128]], "relaxed_in": "r²SCAN+rVV10", "starting_structure": "a measured one from the Crystallography Open Database"}, "ground_state": {"method": "r²SCAN+rVV10", "program": "our DFT code", "energy_above_hull_meV_per_atom": 133, "magnetic_order": "none"}, "notes_on_the_results": {"notes": ["The basins leave out 2% of the cell, where the density is under 0.001 electrons per bohr³."]}, "run_times": {"this_property": ["Our DFT code, r²SCAN+rVV10 single point with Bader charges (72 atoms, 72 k-points): 53 s on 16 vCPUs (AMD EPYC)."]}}